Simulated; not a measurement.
{"material": "amorphous SiO₂/largely crystalline HfO₂ with an oxide layer of P, at 3.6×10¹⁴ cations/cm²", "family": "thinner and thicker dipole layers between amorphous silica and largely crystalline hafnia", "design": {"dopant": "P", "codopant": null, "share": 50, "cations": 4}, "added_cations_1e14_per_cm2": {"P": 3.63}, "method": "Learned potentials made this structure. NEP89 quenched the two films, and PET-MAD relaxed them, and then, with every mass set to 25 u, melted the middle of the stack at 5000 K, held it at 3200 K for 4.5 ps, cooled it to 1400 K in 9 ps and then to 100 K, and relaxed it. r²SCAN at 500 eV (PAW, Γ point, dipole correction) then relaxed it for up to 12 steps, towards 0.12 eV/Å. Atoms tagged 0 stayed where the potentials put them, and those tagged 2 moved as one body. The undoped stacks' and crystalline oxides' values were calculated beforehand in the DFT code, with the same PAW files. A threshold shift is the vacuum step of a blank, which is the same stack with a layer of HfO₂, less this stack's. In trials with P alone, at eight cations a cell, no chain of bonds joined the silica to the hafnia in 3 of 16 cells. The shift of such a cell is that of two separate faces with the oxide between them, and not of a bonded gate stack. The blank's layer has as many cations as this one. What HSE06 adds to the blank is taken from a blank with eight. No cell was tested for whether bonds still join the silica to the hafnia.", "check_against_measurements": "At this dose the method failed its check. With La, Al and Y, mean shifts from the blank were 0.165 V off, where predicting no shift gives 0.166, though the three came out in the measured order. From the stack with no layer, which wasn't the check's zero, they were 0.05 V off. The measured values were interpolated or scaled from other doses, and the other elements and quantities are unchecked at this one. No measured shift was compared for P.", "limits": "There is no silicon channel, gate metal or fixed charge, and the layer was put at the interface by hand. The potentials have no explicit long-range electrostatics. PET-MAD's energies favour large dipoles more than r²SCAN's do, so it probably exaggerates differences between layers. The slab's free faces can set its gap. The melt's height is fixed by an assumed volume for each oxide, which the added thickness mostly repeats.", "note": "This is one small glass. Its step scatters from glass to glass by 0.6 to 1.2 V, depending on the layer, so only the mean of many is a prediction. A state's shares are as the DFT code divides it among the atoms, and another division would give other shares.", "zero_of_the_shifts": "The blank only adds HfO₂ to HfO₂, which should shift nothing, yet its vacuum step lies 0.21 ± 0.05 V from that of the stack with no layer, for an unknown cause. So the zero of these shifts is unsure by about that much, and those from the blank were mostly more negative than the measured ones.", "threshold_shift_of_all_cells_V": {"mean": -0.43, "standard_error": 0.091, "cells": 123, "mean_from_the_stack_with_no_layer": -0.207}, "r2SCAN": {"vacuum_step_hafnia_less_silica_eV": -0.254, "slab_gap_eV": 4.207, "highest_filled_state_shares": {"O": 0.95, "Si": 0.0, "Hf": 0.05, "P": 0.0}, "lowest_empty_state_shares": {"O": 0.67, "Si": 0.31, "Hf": 0.0, "P": 0.01}, "threshold_shift_V": -0.935, "largest_force_left_eV_per_angstrom": 0.099, "dopants": {"P": {"effective_coordination_number": 3.89, "oxygen_bond_angstrom": 1.536, "share_of_its_oxygens_on_Si": 0.47, "share_of_its_oxygens_on_Hf": 0.4}}, "Si_O_Si_bridges": 44, "oxygens_on_one_Si": 8, "O_O_bonds": 0}, "structure_from_the_learned_potentials": {"cell_angstrom": [10.5, 10.5, 28.0], "elements": "O O Si O O O O O O O Si O O O Si Si O O Si Si O O Si Si O O Si O Si Si O Si Si Si Si Si O Si Si O Si O Si O O O O O Si O O O O O O Si O O O O O O O Si O O Si O O O O O O Hf Hf Hf O O O Hf O O O O O Hf O O O Hf Hf Hf O O O Hf O O O O O Hf O O O O O O O Hf O O O O Hf O Hf O O Hf Hf O O O Hf O O O O O Hf O Hf Hf Hf Hf O Hf O O O Hf O Hf P O P P O P O O O O O O O O", "tags": "10100010110100101111011010000011100011111111101011110000100000100001011122112221211122111112122221211212212122121111121221112222222111121112222111111111111111", "positions_angstrom": [[8.528, 8.96, 9.862], [10.096, 2.97, 5.962], [1.197, 9.661, 11.327], [10.276, 7.886, 8.085], [8.275, 9.634, 7.441], [0.673, 5.413, 7.203], [8.233, 4.587, 10.317], [6.567, 9.819, 5.297], [1.008, 6.498, 9.655], [10.302, 8.958, 11.74], [7.968, 6.648, 6.311], [7.177, 4.369, 14.367], [10.433, 0.871, 7.506], [6.603, 4.826, 8.303], [6.448, 7.335, 11.912], [10.237, 1.318, 5.951], [5.187, 3.114, 13.121], [9.725, 2.463, 13.063], [8.795, 1.9, 11.898], [1.784, 5.296, 10.365], [8.426, 7.992, 5.455], [3.621, 2.498, 10.98], [6.732, 3.054, 13.527], [3.906, 7.888, 7.861], [2.959, 6.196, 11.109], [9.047, 0.356, 5.327], [1.273, 0.52, 8.337], [5.052, 3.951, 6.481], [8.095, 9.594, 5.829], [8.754, 8.41, 8.393], [5.458, 4.383, 10.804], [3.592, 7.708, 10.946], [3.089, 2.772, 9.464], [2.573, 0.771, 5.797], [4.541, 2.48, 6.932], [5.128, 10.182, 5.962], [2.466, 8.717, 11.506], [10.332, 2.82, 14.504], [8.736, 9.291, 11.421], [7.571, 8.471, 12.161], [6.733, 5.063, 9.937], [4.908, 7.85, 11.884], [4.426, 3.63, 11.818], [2.68, 4.338, 9.408], [3.112, 4.278, 12.728], [2.347, 10.496, 7.233], [7.423, 2.722, 12.112], [4.578, 6.407, 7.712], [9.615, 3.805, 9.983], [0.473, 4.37, 10.75], [6.676, 6.594, 10.481], [9.462, 2.275, 10.489], [7.896, 7.128, 7.88], [5.435, 1.147, 6.644], [3.135, 2.264, 6.136], [9.962, 4.317, 6.924], [8.525, 0.322, 11.87], [4.354, 2.448, 8.538], [2.32, 7.533, 7.622], [6.473, 6.124, 5.953], [8.878, 5.3, 6.201], [1.109, 0.936, 5.116], [4.008, 8.231, 9.451], [0.96, 6.769, 8.097], [9.624, 3.639, 8.371], [4.681, 8.892, 6.847], [5.628, 5.337, 7.104], [1.828, 1.912, 8.988], [3.78, 10.468, 5.038], [9.965, 5.364, 17.242], [1.458, 0.264, 12.597], [1.094, 10.162, 9.757], [5.809, 5.429, 20.952], [7.064, 1.927, 22.533], [8.67, 3.723, 17.533], [5.716, 1.919, 18.776], [8.532, 5.431, 21.138], [5.81, 1.927, 20.951], [5.772, 0.178, 22.908], [3.376, 7.107, 17.755], [5.77, 7.184, 22.907], [1.9, 0.244, 18.467], [1.593, 2.502, 16.964], [2.111, 5.572, 17.284], [0.517, 3.679, 22.9], [9.648, 7.179, 21.426], [0.567, 1.317, 14.741], [2.042, 7.199, 19.25], [1.904, 3.705, 19.128], [3.374, 10.449, 16.987], [8.676, 10.371, 17.737], [7.066, 8.926, 22.533], [9.989, 10.49, 19.327], [3.284, 1.93, 21.147], [5.812, 8.924, 20.95], [9.647, 3.679, 21.425], [0.518, 0.178, 22.9], [7.518, 5.626, 17.761], [8.534, 8.928, 21.139], [4.096, 1.874, 17.507], [9.969, 8.868, 17.175], [4.396, 7.182, 21.438], [9.928, 7.161, 19.166], [8.214, 7.177, 22.956], [2.959, 3.679, 22.959], [4.905, 7.162, 19.282], [5.771, 3.681, 22.908], [7.058, 0.31, 18.844], [8.211, 3.679, 22.952], [1.809, 8.928, 22.533], [4.572, 3.666, 19.283], [0.517, 7.179, 22.9], [6.93, 1.71, 14.39], [2.731, 2.033, 13.7], [5.913, 5.221, 18.844], [7.67, 0.017, 15.951], [0.734, 1.967, 18.681], [0.56, 5.423, 20.943], [4.606, 5.407, 17.364], [1.81, 5.427, 22.532], [7.066, 5.429, 22.533], [4.625, 8.854, 17.313], [7.548, 8.43, 18.004], [7.084, 3.472, 18.891], [9.647, 0.18, 21.427], [3.282, 8.932, 21.147], [2.958, 0.18, 22.962], [3.282, 5.431, 21.146], [0.557, 1.927, 20.945], [8.213, 0.178, 22.955], [4.398, 0.18, 21.438], [2.189, 8.654, 17.139], [8.834, 7.057, 17.194], [0.856, 8.896, 18.74], [5.872, 9.063, 18.878], [4.398, 3.682, 21.436], [9.865, 3.756, 19.223], [3.13, 3.716, 17.478], [8.095, 6.588, 15.275], [0.559, 8.924, 20.945], [8.53, 1.928, 21.139], [1.811, 1.929, 22.531], [2.956, 7.179, 22.96], [0.766, 5.448, 18.831], [7.862, 5.784, 13.987], [6.58, 6.397, 13.238], [2.62, 3.593, 14.05], [6.557, 1.045, 15.749], [5.185, 0.435, 15.707], [1.818, 0.779, 14.026], [9.017, 5.608, 13.099], [6.707, 2.164, 16.815], [1.107, 3.858, 14.18], [9.439, 1.77, 17.648], [9.338, 3.33, 15.586], [2.56, 10.377, 14.958], [4.596, 0.139, 19.31], [3.396, 3.932, 15.262]]}, "structure_after_r2SCAN": {"cell_angstrom": [10.5, 10.5, 28.0], "elements": "O O Si O O O O O O O Si O O O Si Si O O Si Si O O Si Si O O Si O Si Si O Si Si Si Si Si O Si Si O Si O Si O O O O O Si O O O O O O Si O O O O O O O Si O O Si O O O O O O Hf Hf Hf O O O Hf O O O O O Hf O O O Hf Hf Hf O O O Hf O O O O O Hf O O O O O O O Hf O O O O Hf O Hf O O Hf Hf O O O Hf O O O O O Hf O Hf Hf Hf Hf O Hf O O O Hf O Hf P O P P O P O O O O O O O O", "tags": "10100010110100101111011010000011100011111111101011110000100000100001011122112221211122111112122221211212212122121111121221112222222111121112222111111111111111", "positions_angstrom": [[8.469, 8.892, 9.862], [10.096, 2.97, 5.962], [1.222, 9.475, 11.234], [10.276, 7.886, 8.085], [8.275, 9.634, 7.441], [0.673, 5.413, 7.203], [8.214, 4.421, 10.316], [6.567, 9.819, 5.297], [1.046, 6.474, 9.65], [10.36, 8.683, 11.613], [7.968, 6.648, 6.311], [7.18, 4.016, 14.267], [10.433, 0.871, 7.506], [6.603, 4.826, 8.303], [6.498, 7.153, 11.947], [10.237, 1.318, 5.951], [5.254, 2.73, 12.991], [9.947, 2.239, 12.915], [8.937, 1.702, 11.812], [1.789, 5.244, 10.352], [8.426, 7.992, 5.455], [3.597, 2.368, 10.925], [6.788, 2.675, 13.441], [3.906, 7.888, 7.861], [2.999, 6.074, 11.116], [9.047, 0.356, 5.327], [1.273, 0.52, 8.337], [5.052, 3.951, 6.481], [8.095, 9.594, 5.829], [8.754, 8.41, 8.393], [5.476, 4.235, 10.799], [3.662, 7.578, 10.942], [3.074, 2.738, 9.446], [2.573, 0.771, 5.797], [4.541, 2.48, 6.932], [5.128, 10.182, 5.962], [2.512, 8.576, 11.437], [10.444, 2.463, 14.418], [8.794, 9.09, 11.422], [7.649, 8.267, 12.194], [6.738, 4.944, 9.944], [4.963, 7.693, 11.906], [4.47, 3.419, 11.792], [2.675, 4.299, 9.375], [3.189, 4.042, 12.746], [2.347, 10.496, 7.233], [7.547, 2.47, 12.043], [4.578, 6.407, 7.712], [9.63, 3.712, 9.985], [0.479, 4.322, 10.73], [6.699, 6.467, 10.489], [9.543, 2.145, 10.392], [7.896, 7.128, 7.88], [5.435, 1.147, 6.644], [3.135, 2.264, 6.136], [9.962, 4.317, 6.924], [8.687, 0.126, 11.85], [4.354, 2.448, 8.538], [2.32, 7.533, 7.622], [6.473, 6.124, 5.953], [8.878, 5.3, 6.201], [1.109, 0.936, 5.116], [4.068, 8.159, 9.459], [0.96, 6.769, 8.097], [9.624, 3.639, 8.371], [4.681, 8.892, 6.847], [5.628, 5.337, 7.104], [1.802, 1.908, 8.968], [3.78, 10.468, 5.038], [10.174, 4.754, 17.073], [1.462, 0.044, 12.494], [1.118, 10.085, 9.704], [6.027, 4.777, 20.757], [7.281, 1.275, 22.338], [8.843, 3.13, 17.42], [5.902, 1.284, 18.578], [8.75, 4.779, 20.944], [6.027, 1.276, 20.756], [5.989, -0.474, 22.713], [3.591, 6.488, 17.562], [5.988, 6.532, 22.713], [2.092, -0.36, 18.252], [1.755, 1.975, 16.795], [2.319, 4.957, 17.123], [0.735, 3.028, 22.705], [9.866, 6.528, 21.231], [0.641, 0.955, 14.654], [2.252, 6.594, 19.048], [2.119, 3.085, 18.985], [3.611, 9.819, 16.824], [8.88, 9.773, 17.501], [7.284, 8.274, 22.338], [10.176, 9.853, 19.112], [3.502, 1.278, 20.952], [6.03, 8.273, 20.755], [9.864, 3.028, 21.23], [0.735, -0.473, 22.706], [7.741, 5.034, 17.652], [8.751, 8.277, 20.944], [4.268, 1.254, 17.316], [10.192, 8.259, 16.969], [4.614, 6.53, 21.243], [10.136, 6.544, 18.985], [8.431, 6.526, 22.761], [3.176, 3.028, 22.765], [5.112, 6.53, 19.09], [5.988, 3.03, 22.713], [7.246, -0.307, 18.596], [8.429, 3.028, 22.757], [2.026, 8.276, 22.338], [4.775, 3.029, 19.095], [0.734, 6.527, 22.706], [6.99, 1.277, 14.212], [2.801, 1.712, 13.604], [6.111, 4.594, 18.67], [7.904, -0.466, 15.683], [0.926, 1.362, 18.489], [0.778, 4.772, 20.749], [4.823, 4.783, 17.191], [2.028, 4.775, 22.337], [7.283, 4.778, 22.338], [4.868, 8.208, 17.102], [7.78, 7.855, 17.811], [7.27, 2.844, 18.734], [9.865, -0.472, 21.232], [3.499, 8.28, 20.952], [3.175, -0.472, 22.768], [3.5, 4.779, 20.951], [0.774, 1.276, 20.75], [8.431, -0.474, 22.76], [4.616, -0.472, 21.244], [2.416, 8.053, 16.936], [9.061, 6.459, 17.064], [1.065, 8.292, 18.538], [6.09, 8.424, 18.679], [4.616, 3.03, 21.241], [10.08, 3.126, 19.054], [3.34, 3.109, 17.347], [8.215, 6.151, 15.174], [0.776, 8.273, 20.75], [8.748, 1.277, 20.944], [2.028, 1.277, 22.337], [3.174, 6.528, 22.766], [0.984, 4.826, 18.651], [7.898, 5.405, 13.882], [6.626, 6.127, 13.204], [2.724, 3.254, 14.021], [6.73, 0.502, 15.548], [5.395, -0.189, 15.515], [1.896, 0.451, 13.931], [9.006, 5.226, 12.939], [6.847, 1.593, 16.64], [1.225, 3.533, 14.231], [9.638, 1.176, 17.444], [9.332, 2.862, 15.425], [2.655, 9.991, 14.78], [4.783, -0.516, 19.074], [3.592, 3.501, 15.186]]}, "run_times": ["melt and quench of 2 cells with the learned potential PET-MAD, 64 runs (158 atoms): 2,179 to 6,415 s each on 4 vCPUs (AMD EPYC, Intel Xeon).", "r²SCAN relaxation, 128 runs (158 atoms): 103 to 735 s each on 16 vCPUs (AMD EPYC, Intel Xeon).", "HSE06 single point, 4 runs (158 atoms): 361 to 470 s each on 16 vCPUs (AMD EPYC)."]}